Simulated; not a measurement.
{"formula": "BaCu3Ti4O12", "space_group": "Im-3", "property": "altermagnetism and spin splitting", "method": {"name": "r²SCAN+U (U = 3 eV on Cu and 1.4 eV on Ti)", "program": "dft", "known_error": "Its classing of a given order agreed with a second analysis for all 137 antiferromagnets in our tests, so it is as sure as the calculated order and structure."}, "notes": ["In the calculated order, spins are opposed in all of the Cu–Cu pairs at 3.75 Å and in none at 5.30 Å. The real crystal's pattern can be another.", "The remaining notes are on the crystal's structure and ground state.", "In our tests on ten oxides and oxychlorides of divalent Cu, the gap in r²SCAN with a U missed measured ones by 0.4 eV on average, and was from 1.0 too narrow to 0.4 too wide.", "r²SCAN+U can choose the wrong magnetic order, or give one to a crystal that really has none."], "values": {"is_altermagnet": false, "largest_spin_moment_within_a_sphere_μB": 0.7}, "structure": {"cell": {"a": 7.495}, "sites": [["Ba", "2a", 0, 0, 0], ["Cu", "6b", 0, 0.5, 0.5], ["Ti", "8c", 0.25, 0.25, 0.25], ["O", "24g", 0, 0.1839, 0.3083]], "relaxed_in": "r²SCAN+U (U = 3 eV on Cu and 1.4 eV on Ti)", "starting_structure": "a calculated one from the Open Quantum Materials Database"}, "ground_state": {"method": "r²SCAN+U", "program": "dft", "energy_above_hull_meV_per_atom": 74, "magnetic_order": "antiferromagnetic"}, "notes_on_the_results": {"notes": ["It isn't an altermagnet, since a translation takes one spin's atoms to the other's, which makes the two spins' bands the same at every k-point. None of the orders that were searched is one."]}}